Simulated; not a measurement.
{"formula": "Na2Tl3GaBr6", "space_group": "C2/m", "property": "spin–orbit splittings at the band edges", "method": {"name": "r²SCAN with spin–orbit coupling", "program": "dft", "known_error": "In our tests on 11 semiconductors with no atom heavier than tellurium, r²SCAN's split-off energies were typically 5% under the measured ones (in Carrier and Wei, arXiv:cond-mat/0403409), while its gaps are usually too narrow, and its spin splittings have had only one test against measurement (Sakano et al., arXiv:1205.3005)."}, "notes": ["The bands, and so the gap, were made self-consistent with spin–orbit coupling, with no atom moved.", "The crystal has an inversion, which with time reversal keeps every level twofold, so no band's spins are split.", "Coordinates of k are in the reciprocal axes of the conventional cell.", "The remaining notes are on the crystal's structure and ground state.", "Without spin–orbit coupling, the gap in r²SCAN+rVV10 of a halide of Tl or Pb is typically about 10% too narrow.", "With spin–orbit coupling a gap in r²SCAN+rVV10 is usually too narrow, so it needn't be nearer the real one than the gap without."], "structure": {"cell": {"a": 19.602, "b": 4.376, "c": 9.07, "beta": 105.43}, "sites": [["Na", "4i", 0.3302, 0, 0.1645], ["Tl", "2a", 0, 0, 0], ["Tl", "4i", 0.3363, 0, 0.6707], ["Ga", "2c", 0, 0, 0.5], ["Br", "4i", 0.1664, 0, 0.6061], ["Br", "4i", 0.174, 0, 0.064], ["Br", "4i", 0.4867, 0, 0.2563]], "relaxed_in": "r²SCAN+rVV10", "starting_structure": "a calculated one from the Alexandria database"}, "values": {"r²SCAN_gap_without_the_coupling_eV": 2.29, "r²SCAN_gap_with_the_coupling_eV": 2.14, "valence_top_at": "zone-boundary point k = (1, 0, 0)", "conduction_bottom_at": "zone-boundary point k = (0.5, 0.5, 0)", "valence_spin_splitting_meV": 0, "valence_spin_splitting_coefficient_α_eV_Å": 0, "conduction_spin_splitting_meV": 0, "conduction_spin_splitting_coefficient_α_eV_Å": 0}, "ground_state": {"method": "r²SCAN+rVV10", "program": "dft", "energy_above_hull_meV_per_atom": 65, "magnetic_order": "none"}, "notes_on_the_results": {"notes": ["Without the coupling, neither edge is a threefold level that lies clear of the other bands, so no split-off energy is given."]}, "run_times": {"this_property": ["r²SCAN single point, 2 runs (12 atoms): 7 s (24 k-points) and 17 s (108 k-points) on 4 vCPUs (Intel Xeon).", "r²SCAN single point with band energies (12 atoms, 24 k-points, bands at 66 k-points): 12 s on 16 vCPUs (Intel Xeon).", "r²SCAN single point with band energies, 2 runs (12 atoms, 24 k-points): 21 s (bands at 15 k-points) and 30 s (bands at 43 k-points) on 4 vCPUs (Intel Xeon).", "r²SCAN+SOC single point with band energies (12 atoms, 24 k-points, with a search for the band edges over many further k-points): 14 s on 16 vCPUs (Intel Xeon).", "Together these used 12 vCPU-minutes."]}}